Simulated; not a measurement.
{"formula": "Ba2CuF6", "space_group": "Cmce", "property": "surface energy and band edges", "of": {"face": "(1 1 0)", "termination": "F, with Ba at 0.73 Å beneath it as cut"}, "method": {"name": "r²SCAN on a slab, with HSE06 for the band edges that are marked so", "program": "dft", "known_error": "Magnets with a gap are untested, and on ten faces of other crystals ionisation energies were on average 0.8 eV too low in r²SCAN and 0.4 eV off in HSE06, and up to 1.7 and 1.1 too low."}, "notes": ["The slab was started in the crystal's magnetic order, and no other was tried at the face.", "The moments are sizes, for each element's outermost atoms, however deep those lie. Each is within a sphere whose radius is about 0.4 of its atom's shortest bond, so a change in that bond at the face changes the value by that alone.", "The cut isn't flat, but goes round some atoms.", "The cut breaks 24.1 Ba–F (2.60 to 2.96 Å) and 4.0 Cu–F (2.33 Å) bonds per nm², for the two new faces together.", "The slab's atoms weren't shaken in DFT, so any distortion that orders the orbitals at the face may have been missed. In our tests with a U on six faces whose ions have a choice of orbitals, shaking lowered two surface energies, by 12 and 23%.", "The slab is bare and stoichiometric. A learned potential (PET-OMat) chose its cut and starting positions, from which r²SCAN relaxed it, with its middle held. A reconstruction may have been missed.", "The remaining notes are on the crystal's structure and ground state.", "r²SCAN can choose the wrong magnetic order, or give one to a crystal that really has none."], "caution": "Some of these results are doubtful; see the notes after them.", "values": {"surface_energy_J_per_m2": 0.59, "ionisation_energy_eV": 5.42, "electron_affinity_eV": 3.77, "ionisation_energy_hse06_eV": 7.23, "electron_affinity_hse06_eV": 2.47, "gap_at_face_eV": 1.65, "tensile_surface_stress_averaged_over_directions_N_per_m": 0.5, "outer_atoms_move_out_from_slab_middle_A": {"F": -0.58}, "moment_within_spheres_of_topmost_atoms_μB": {"Cu": 0.75}, "their_moment_within_spheres_in_the_crystal_μB": {"Cu": 0.76}}, "structure": {"cell": {"a": 15.785, "b": 5.831, "c": 5.925}, "sites": [["Ba", "8d", 0.35, 0, 0], ["Cu", "4a", 0, 0, 0], ["F", "8d", 0.1188, 0, 0], ["F", "8e", 0.25, 0.248, 0.25], ["F", "8f", 0, 0.2843, 0.1687]], "relaxed_in": "r²SCAN", "starting_structure": "a measured one from the Crystallography Open Database", "slab": {"atoms": 54, "thickness_A": 16.4, "surface_cell": {"a": 5.92, "b": 8.41, "gamma": 90.0}}}, "ground_state": {"method": "r²SCAN", "program": "dft", "energy_above_hull_meV_per_atom": 0, "magnetic_order": "ferromagnetic", "kind_of_order_is_decided_in_this_method": false}, "notes_on_the_results": {"notes": ["Relaxing moves F atoms by up to 1.0 Å, so the values are of a face that has rearranged, and may no longer end as it was cut.", "Another cut of this face gives 0.61 J/m².", "The remaining notes are on the crystal's structure and ground state.", "The crystal's relaxation moved far from the starting structure.", "The magnetic order is undecided, since the lowest states are too close to rank with confidence.", "Without a U, the gap in r²SCAN of a compound with moments on an open d shell can be several times too narrow."]}, "run_times": {"this_property": ["The learned potential PET-OMat, first guess at the structure, which DFT may not use (18 atoms): 9 s on 4 vCPUs (AMD EPYC).", "The learned potential PET-OMat, screening and relaxations of candidate slabs, 3 runs (at most 96 atoms): from 1.9 min (1 face) to 10 min (14 faces) on 16 vCPUs (AMD EPYC), summing to 14 min.", "r²SCAN relaxation in a fixed cell, 8 runs (spin-polarised, cell with vacuum): from 29 s (36 atoms, 6 k-points, 6 steps) to 2.6 min (108 atoms, 4 k-points, 7 steps) on 16 vCPUs (AMD EPYC), summing to 9.5 min.", "r²SCAN single point, 13 runs (spin-polarised): from 16 s (18 atoms, 140 k-points) to 1.8 min (108 atoms, 6 k-points, cell with vacuum) on 16 vCPUs (AMD EPYC), summing to 10 min.", "r²SCAN single point, 3 runs (18 atoms, spin-polarised): from 26 s (60 k-points) to 33 s (48 k-points) on 4 vCPUs (AMD EPYC), summing to 86 s.", "r²SCAN single point with band energies, 4 runs (spin-polarised, cell with vacuum): from 2.5 min (54 atoms, 12 k-points, bands at 22 k-points) to 5.0 min (108 atoms, 6 k-points, bands at 17 k-points) on 16 vCPUs (AMD EPYC), summing to 14 min.", "r²SCAN single point with band energies (18 atoms, 36 k-points, bands at 1 k-point, spin-polarised): 17 s on 4 vCPUs (AMD EPYC).", "HSE06 single point with band energies (18 atoms, 36 k-points, bands at 2 k-points, spin-polarised): 41 s on 16 vCPUs (AMD EPYC).", "HSE06 single point, 4 runs (spin-polarised, cell with vacuum): from 1.7 min (36 atoms, 6 k-points) to 5.0 min (72 atoms, 4 k-points) on 16 vCPUs (AMD EPYC), summing to 11 min.", "Together these used 16 vCPU-hours.", "These runs were for 4 cuts of its faces together."]}}